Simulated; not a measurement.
{"formula": "PbCuScSe3", "space_group": "Cmcm", "property": "Bader charges", "method": {"name": "r²SCAN, with Bader's analysis of the density", "program": "our DFT code", "known_error": "In our tests on over 100 crystals, our DFT code's and VASP's mean charges of an element differed by 0.01 e in the median, and by about 0.3 e at most, in perchlorates, where our DFT code's match a calculation with all the electrons."}, "notes": ["A Bader charge is not an oxidation state: in a salt it's usually smaller, and in an alloy it also counts how the atoms share the space.", "Our own script averages the atoms' charges, and gives any maximum of the density on a bond between two like atoms of a non-metal or metalloid to those atoms.", "The values leave out spin–orbit coupling.", "The remaining notes are on the crystal's structure and ground state.", "r²SCAN puts Cu's and Ag's filled d levels too high, so such a compound's gap is typically 0.6 to 1.1 eV too narrow, and can close.", "With spin–orbit coupling a gap in r²SCAN is usually too narrow, so it needn't be nearer the real one than the gap without."], "structure": {"cell": {"a": 3.948, "b": 13.455, "c": 10.164}, "sites": [["Pb", "4c", 0, 0.2434, 0.25], ["Cu", "4c", 0, 0.532, 0.25], ["Sc", "4a", 0, 0, 0], ["Se", "4c", 0, 0.9238, 0.25], ["Se", "8f", 0, 0.3647, 0.556]], "relaxed_in": "r²SCAN", "starting_structure": "a calculated one, made by putting other elements into a structure from the Materials Project or the Crystallography Open Database and relaxing it with the learned potential PET-OMat"}, "values": {"mean_charges_e": {"Pb": 1.06, "Cu": 0.32, "Sc": 1.78, "Se": -1.05}, "mean_basin_volumes_Å3": {"Pb": 24.2, "Cu": 13.5, "Sc": 10.9, "Se": 28.8}}, "ground_state": {"method": "r²SCAN", "program": "our DFT code", "energy_above_hull_meV_per_atom": 2, "magnetic_order": "none"}, "run_times": {"this_property": ["Our DFT code, r²SCAN single point with Bader charges (12 atoms, 180 k-points): 43 s on 4 vCPUs (Intel Xeon)."]}}